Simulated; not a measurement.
{"formula": "C18H12Dy2O14", "space_group": "P-1", "property": "refractive index and optical absorption", "method": {"name": "r²SCAN+rVV10 by independent particles, moved to HSE06's gap, without excitons, local fields, phonons or spin–orbit coupling", "program": "our DFT code"}, "notes": ["Local fields, which are strong in a molecule or a molecular ion, would lower the index most along its bonds, and can halve the birefringence, though they hardly changed a carbonate's. The 4f electrons of Dy are held in the core, so every transition from or to them is missing, and the real crystal can absorb light below these onsets.", "Coordinates of k are in the reciprocal axes of the conventional cell.", "The remaining notes are on the crystal's structure and ground state.", "Dy is calculated as trivalent, with its 4f electrons held in the core, so their moment and levels are left out. Its PAW file is pslibrary's, regenerated with an added f projector that was set by agreement with VASP.", "The gap in r²SCAN+rVV10 is usually too narrow, but the 4f levels that are left out, above all Pr's and Tb's, can really lie inside a wide gap, and make the real one narrower still."], "values": {"refractive_index_at_long_wavelengths": 1.73, "electronic_permittivity": 2.99, "refractive_index_at_589_nm": 1.77, "refractive_index_at_589_nm_by_polarisation": {"at 28° from b": 1.67, "at 24° from a": 1.72, "at 42° from c": 1.9}, "birefringence_at_long_wavelengths": 0.199, "birefringence_at_589_nm": 0.232, "abbe_number": 25, "onset_of_direct_absorption_at_1_per_μm_eV": 4.36, "onset_above_band_gap_eV": 0.03, "onset_of_direct_absorption_at_10_per_μm_eV": 4.78, "direct_absorption_at_589_nm_per_μm": 0, "efficiency_of_an_ideal_solar_cell_0.5_μm_thick_by_direct_absorption_percent": 0.0}, "structure": {"cell": {"a": 7.028, "b": 7.487, "c": 10.1, "alpha": 75.06, "beta": 72.07, "gamma": 87.9}, "sites": [["Dy", "2i", 0.1862, 0.2844, 0.487], ["H", "2i", 0.2243, 0.4154, 0.1509], ["H", "2i", 0.1895, 0.8028, 0.0857], ["H", "2i", 0.3384, 0.3924, 0.8994], ["H", "2i", 0.2774, 0.6619, 0.3271], ["H", "2i", 0.4387, 0.8069, 0.8494], ["H", "2i", 0.4922, 0.5869, 0.3286], ["C", "2i", 0.0651, 0.4893, 0.8575], ["C", "2i", 0.126, 0.4508, 0.0851], ["C", "2i", 0.1296, 0.464, 0.7095], ["C", "2i", 0.1905, 0.4395, 0.9436], ["C", "2i", 0.2124, 0.9886, 0.2761], ["C", "2i", 0.3264, 0.8879, 0.0478], ["C", "2i", 0.3602, 0.9971, 0.1322], ["C", "2i", 0.419, 0.9286, 0.5569], ["C", "2i", 0.4655, 0.89, 0.916], ["O", "2i", 0.0354, 0.5326, 0.6205], ["O", "2i", 0.1142, 0.8358, 0.3437], ["O", "2i", 0.1961, 0.1278, 0.3246], ["O", "2i", 0.25, 0.9878, 0.6053], ["O", "2i", 0.2719, 0.3587, 0.675], ["O", "2i", 0.3578, 0.5517, 0.3309], ["O", "2i", 0.4722, 0.7655, 0.5908]], "relaxed_in": "r²SCAN+rVV10", "starting_structure": "a measured one from the Crystallography Open Database"}, "ground_state": {"method": "r²SCAN+rVV10", "program": "our DFT code", "energy_above_hull_meV_per_atom": 135, "magnetic_order_without_4f_moments": "none"}, "notes_on_the_results": {"notes": ["Every transition is moved up by 1.07 eV, which makes the least direct gap 4.32 eV, as in HSE06. That is also its band gap.", "The transition across r²SCAN+rVV10's least direct gap, at the zone-boundary point k = (0.5, −0.5, 0), is weak: its Kane energy 2|p|²/m is 0.10 eV, as a mean over polarisations. The first transition at that point whose mean Kane energy is 1 eV or more lies 0.63 eV higher.", "Some polarisation reaches 1 per μm at 4.32 eV, and at 4.80 eV all of them do, a spread of 0.48 eV. The first polarisation lies at 29° from c and the last nearly perpendicular to the ac plane, 88° apart. In between, the strongest absorption falls back to 0.50 per μm, at 4.56 eV.", "Up to 11 eV, the mean ε₂, smoothed, has 6 peaks, of which the lowest in energy and the most prominent are 5.9 at 5.0 eV, 4.7 at 6.5 eV, 1.7 at 9.2 eV and 1.8 at 10.0 eV.", "The onsets share the error of HSE06's gap. In our tests on crystals other than halides to which it gave 4 to 6 eV, HSE06 missed 14 measured band gaps by 0.4 eV on average, nearly always too narrow, and 28 edges of absorption by as much, either way."], "on_the_method": {"known_error": "We have no test with 4f electrons held in the core, and in our tests on 54 other crystals with direct gaps over 1.2 eV, it missed the refractive index measured below the gap by 3% on average."}}, "run_times": {"this_property": ["Our DFT code, HSE06 single point with band energies (46 atoms, 12 k-points, bands at 6 k-points): 5.2 min on 16 vCPUs (AMD EPYC).", "Our DFT code, r²SCAN+rVV10 single point with independent-particle optics, 2 runs (46 atoms, 48 k-points): 41 s (1 k-point for the optics, 76 empty bands) and 8.2 min (126 empty bands) on 16 vCPUs (AMD EPYC).", "Together these used 3.8 vCPU-hours."]}}